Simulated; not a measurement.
{"formula": "Ho(OH)3", "space_group": "P6_3/m", "property": "surface energy and band edges", "of": {"face": "(1 1 -2 0)", "termination": "2 H, with O at 0.21 Å and O at 0.91 Å beneath it as cut"}, "method": {"name": "r²SCAN on a slab, with HSE06 for the band edges that are marked so", "program": "our DFT code", "known_error": "In our tests on ten faces, ionisation energies were on average 0.4 eV off in HSE06 and 0.8 in r²SCAN, and up to 1.1 and 1.7 too low (MgO), and seven faces' affinities 0.3 and 0.4 eV off on average, and up to 0.9 and 1.2; the surface energy is untested."}, "notes": ["The band edges are the crystal's own, and leave out the face's states in the gap.", "The cut isn't flat, but goes round some atoms.", "The band edges leave out the 4f levels of Ho, which may really lie in the gap and set the ionisation energy or the affinity.", "The slab is bare and stoichiometric. A learned potential (PET-OMat) chose its cut and starting positions, from which r²SCAN relaxed it, with its middle held. A reconstruction may have been missed.", "The remaining notes are on the crystal's structure and ground state.", "Ho is calculated as trivalent, with its 4f electrons held in the core, so their moment and levels are left out. Its PAW file is pslibrary's, regenerated with an added f projector that was set by agreement with VASP.", "The gap in r²SCAN is usually too narrow, but the 4f levels that are left out, above all Pr's and Tb's, can really lie inside a wide gap, and make the real one narrower still."], "caution": "The crystal's structure or ground state is in some doubt; see the notes after the results.", "values": {"surface_energy_J_per_m2": 0.43, "ionisation_energy_eV": 5.75, "electron_affinity_eV": 1.39, "ionisation_energy_hse06_eV": 6.54, "electron_affinity_hse06_eV": 1.03, "gap_at_face_eV": 4.23, "empty_surface_states_below_conduction_bottom_eV": 0.14, "tensile_surface_stress_averaged_over_directions_N_per_m": 0.8, "outer_atoms_move_out_from_slab_middle_A": {"H": {"least": 0.02, "greatest": 0.48}}}, "structure": {"cell": {"a": 6.231, "c": 3.501}, "sites": [["Ho", "2c", "1/3", "2/3", 0.25], ["O", "6h", 0.396, 0.0842, 0.25], ["H", "6h", 0.2764, 0.1389, 0.25]], "relaxed_in": "r²SCAN", "starting_structure": "a measured one from the Crystallography Open Database", "slab": {"atoms": 84, "thickness_A": 18.7, "surface_cell": {"a": 3.5, "b": 10.79, "gamma": 90.0}}}, "ground_state": {"method": "r²SCAN", "program": "our DFT code", "energy_above_hull_meV_per_atom": 0, "magnetic_order_without_4f_moments": "none"}, "notes_on_the_results": {"notes": ["The cut breaks 10.6 Ho–O (2.43 Å) bonds per nm², besides 21.2 H···O (2.31 Å) hydrogen bonds, for the two new faces together.", "The remaining notes are on the crystal's structure and ground state.", "Learned potentials relaxed some other structures of this formula and put them higher, and DFT didn't calculate them, so one may still be lower."]}, "run_times": {"this_property": ["The learned potential PET-OMat, first guess at the structure, which DFT may not use (14 atoms): 10 s on 4 vCPUs (AMD EPYC).", "The learned potential PET-OMat, screening and relaxations of candidate slabs, 3 runs (at most 128 atoms): from 2.9 min (1 face) to 9.7 min (12 faces) on 16 vCPUs (AMD EPYC), summing to 16 min.", "Our DFT code, r²SCAN relaxation in a fixed cell, 6 runs (cell with vacuum): from 10 s (28 atoms, 15 k-points, 5 steps) to 32 s (84 atoms, 9 k-points, 6 steps) on 16 vCPUs (AMD EPYC), summing to 2.1 min.", "Our DFT code, r²SCAN single point, 6 runs: from 7 s (14 atoms, 96 k-points) to 25 s (56 atoms, 4 k-points, cell with vacuum) on 4 vCPUs (AMD EPYC), summing to 77 s.", "Our DFT code, r²SCAN single point, 6 runs (cell with vacuum): from 11 s (56 atoms, 8 k-points) to 19 s (84 atoms, 12 k-points) on 16 vCPUs, summing to 89 s.", "Our DFT code, r²SCAN single point with band energies, 3 runs (cell with vacuum): from 20 s (42 atoms, 24 k-points, bands at 28 k-points) to 39 s (84 atoms, 12 k-points, bands at 23 k-points) on 16 vCPUs (AMD EPYC), summing to 92 s.", "Our DFT code, r²SCAN single point with band energies, 2 runs (14 atoms, bands at 1 k-point): 5 s (54 k-points) and 6 s (96 k-points) on 4 vCPUs (AMD EPYC).", "Our DFT code, HSE06 single point, 4 runs: from 11 s (14 atoms, 54 k-points) to 6.2 min (56 atoms, 4 k-points, cell with vacuum) on 16 vCPUs (AMD EPYC), summing to 13 min.", "Together these used 9.3 vCPU-hours.", "These runs were for 3 cuts of its faces together."]}}